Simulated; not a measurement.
{"formula": "CaAsS3", "space_group": "P2_1/c", "property": "relaxed structure and formation energy", "method": {"name": "r²SCAN", "program": "dft", "known_error": "On compounds other than oxides and halides in our tests, it missed measured formation enthalpies by 0.06 eV per atom and volumes by 1.6% on average. Its competing phases and elements may have used any of our builds. Put on one zero, their energies agreed within 0.13 meV per atom in nine of ten, but about one magnetic run in fifty ended in another state."}, "notes": ["A learned potential took the relaxation's first steps, and DFT finished it. No distortion of lower symmetry was looked for, except any that an order of spins or orbitals brings, so the crystal may be unstable against one.", "The hull is built from a list of measured and predicted phases of these elements, in the same method. Most of those were relaxed by a learned potential and then loosely by DFT, which in a few left the potential's cell as it was.", "A label such as S1 counts that element's sites, in the structure's order.", "The formation energy is relative to fcc Ca, black As (not its usual form) and orthorhombic S₈.", "Our list of phases has no other structure of this formula, so none was compared.", "The gap in r²SCAN is typically 20 to 30% too narrow, by our tests."], "structure": {"cell": {"a": 6.731, "b": 7.373, "c": 11.407, "beta": 123.82}, "sites": [["Ca", "4e", 0.2137, 0.1201, 0.2565], ["As", "4e", 0.1474, 0.6151, 0.0712], ["S", "4e", 0.0791, 0.1813, 0.9255], ["S", "4e", 0.2822, 0.7032, 0.9485], ["S", "4e", 0.406, 0.0152, 0.767]], "relaxed_in": "r²SCAN", "before_relaxation": {"source": "a calculated one from the Alexandria database", "space_group": "P2_1/c", "cell": {"a": 6.799, "b": 7.406, "c": 11.491, "beta": 123.89}, "sites": [["Ca", "4e", 0.2152, 0.1198, 0.2573], ["As", "4e", 0.1485, 0.6157, 0.0723], ["S", "4e", 0.0785, 0.1801, 0.9237], ["S", "4e", 0.2819, 0.7057, 0.9488], ["S", "4e", 0.4089, 0.016, 0.7686]]}}, "values": {"formation_energy_eV_per_atom": -1.015, "energy_above_hull_meV_per_atom": 53, "cohesive_energy_eV_per_atom": 3.78, "band_gap_eV": 2.51, "gap_is_direct": false, "least_direct_gap_eV": 2.63, "density_g_per_cm3": 2.98, "volume_Å3_per_atom": 23.52, "magnetic_order": "none", "dimensions_of_bonding": 3, "is_polar": false, "nearest_neighbours_Å": {"As–S": 2.15, "Ca–S": 2.9}, "neighbours": {"Ca": "8 S at 2.90 to 3.39 Å", "As": "3 S (2 at 2.15 and 1 at 2.16 Å) and 1 As at 2.42 Å", "S1": "1 As at 2.16 Å and 3 Ca (1 at 2.93, 1 at 2.94 and 1 at 3.39 Å)", "S2": "1 As at 2.15 Å and 3 Ca (1 at 3.09, 1 at 3.10 and 1 at 3.24 Å)", "S3": "1 As at 2.15 Å and 2 Ca at 2.90 and 2.96 Å"}, "shortest_distances_of_other_pairs_Å": {"Ca–As": 3.6}, "lowest_mixture_of_other_formulas": [{"formula": "As2S3", "space_group": "P2_1/c", "share_of_atoms": 0.5, "formation_energy_eV_per_atom": -0.168, "structure_is_from": "the Materials Project"}, {"formula": "CaS", "space_group": "Fm-3m", "share_of_atoms": 0.4, "formation_energy_eV_per_atom": -2.461, "structure_is_from": "the Materials Project"}, {"formula": "S", "share_of_atoms": 0.1}], "energy_above_that_mixture_meV_per_atom": 53}, "notes_on_the_results": {"notes": ["Through its 8 S, Ca shares edges with 4 Ca and 2 As, and corners with 6 Ca and 4 As. Through its 3 S, As shares edges with 2 Ca, and corners with 4 Ca.", "The relaxed crystal is itself among the listed phases, one built by analogy with a form of CaPS₃.", "No moments survive from a start with parallel spins.", "The band gap is indirect, from the zone-boundary point k = (0.5, 0.5, −0.5) to the zone-boundary point k = (0.5, 0, 0). The least direct gap lies at Γ. Here k is in the reciprocal axes of the conventional cell."]}, "run_times": {"relaxation_and_ground_state": ["The learned potential PET-MAD, first guess at the structure, which DFT may not use (20 atoms): 13 s on 4 vCPUs (AMD EPYC).", "r²SCAN single point (20 atoms, 24 k-points, spin-polarised): 31 s on 4 vCPUs (AMD EPYC).", "r²SCAN single point (20 atoms, 90 k-points): 10 s on 16 vCPUs (AMD EPYC).", "r²SCAN relaxation (20 atoms, 24 k-points, 6 steps): 10 s on 16 vCPUs (AMD EPYC).", "r²SCAN single point with band energies, 3 runs (20 atoms, 24 k-points): from 13 s (bands at 17 k-points) to 18 s (bands at 70 k-points) on 16 vCPUs (AMD EPYC), summing to 48 s.", "Together these used 21 vCPU-minutes."]}}